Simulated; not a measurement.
{"formula": "K3Mg2CdH9", "space_group": "P-3m1", "property": "Bader charges", "method": {"name": "r²SCAN, with Bader's analysis of the density", "program": "our DFT code", "known_error": "In our tests on over 100 crystals, our DFT code's and VASP's mean charges of an element differed by 0.01 e in the median, and by about 0.3 e at most, in perchlorates, where our DFT code's match a calculation with all the electrons."}, "notes": ["Sites are numbered by element in the order of the structure's list, and are given only where an element's atoms differ by 0.05 e or more.", "A Bader charge is not an oxidation state: in a salt it's usually smaller, and in an alloy it also counts how the atoms share the space.", "Our own script averages the atoms' charges, and gives any maximum of the density on a bond between two like atoms of a non-metal or metalloid to those atoms.", "The remaining notes are on the crystal's structure and ground state.", "The gap in r²SCAN is typically 20 to 30% too narrow, by our tests."], "values": {"mean_charges_e": {"K": 0.79, "Mg": 1.65, "Cd": 0.79, "H": -0.72}, "charges_of_unlike_sites_e": {"H1": -0.81, "H2": -0.67}, "mean_basin_volumes_Å3": {"K": 19.0, "Mg": 6.1, "Cd": 18.4, "H": 12.1}}, "structure": {"cell": {"a": 5.697, "c": 6.979}, "sites": [["K", "1a", 0, 0, 0], ["K", "2d", "1/3", "2/3", 0.3363], ["Mg", "2d", "1/3", "2/3", 0.8386], ["Cd", "1b", 0, 0, 0.5], ["H", "3e", 0.5, 0, 0], ["H", "6i", 0.169, 0.831, 0.6704]], "relaxed_in": "r²SCAN", "starting_structure": "a calculated one from the Alexandria database"}, "ground_state": {"method": "r²SCAN", "program": "our DFT code", "energy_above_hull_meV_per_atom": 28, "magnetic_order": "none"}, "run_times": {"this_property": ["Our DFT code, r²SCAN single point with Bader charges (15 atoms, 243 k-points): 18 s on 4 vCPUs (Intel Xeon)."]}}